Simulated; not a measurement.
{"formula": "CdS", "space_group": "R3m", "property": "orbital make-up of the electronic states", "method": {"name": "r²SCAN+rVV10, with Löwdin's projections of the states", "program": "our DFT code", "known_error": "In our tests on 61 crystals, our DFT code and VASP agreed within 0.05 eV on a centre and 1 point on a share nine times in ten, but another choice of orbitals often changes a share by 10 to 60% of itself, and typically moves a centre by 0.1 eV, or by 0.3 for an early metal's d and 0.7 for a metal's p."}, "notes": ["Our DFT code projects the states on free atoms' orbitals, made orthogonal by Löwdin's method, and our own script averages over energy, so counts and shares are approximate.", "A shell's centre is the mean energy of the middle 80% of its filled states, over all its element's atoms, and its marks are the means around their 10% and 90% points. Its count includes its share of the bonds, so a formally empty shell has one too.", "In our tests against measurement (in arXiv:1505.05245 and arXiv:2007.11150), r²SCAN put the d states of Zn and Cd 1.6 to 3.2 eV too high.", "Energies are from the valence-band top, and states are counted down to −17 eV. A shell may have gaps between its marks, so its centre is a mean and needn't be a level. Weight in a distant band can pull a mark far out, and the centre too.", "The shares of the highest filled and the lowest empty state are means over any states that are degenerate with them. Those within 0.3 eV can differ, since a flatter band nearby can outweigh that state.", "The remaining notes are on the crystal's structure and ground state.", "The gap in r²SCAN+rVV10 is typically 20 to 30% too narrow, by our tests."], "caution": "Some of these results are doubtful; see the notes after them.", "structure": {"cell": {"a": 4.139, "c": 60.745}, "sites": [["Cd", "3a", 0, 0, 0], ["Cd", "3a", 0, 0, 0.1111], ["Cd", "3a", 0, 0, 0.2222], ["Cd", "3a", 0, 0, 0.3889], ["Cd", "3a", 0, 0, 0.6111], ["Cd", "3a", 0, 0, 0.8334], ["S", "3a", 0, 0, 0.0417], ["S", "3a", 0, 0, 0.1528], ["S", "3a", 0, 0, 0.2639], ["S", "3a", 0, 0, 0.4307], ["S", "3a", 0, 0, 0.6528], ["S", "3a", 0, 0, 0.8751]], "relaxed_in": "r²SCAN+rVV10", "starting_structure": "a calculated one from the Alexandria database"}, "values": {"filled_shells": {"Cd 4d": {"electrons_per_atom": 10.0, "centre_eV": -7.55, "lower_mark_eV": -7.8, "upper_mark_eV": -6.9}, "S 3p": {"electrons_per_atom": 5.2, "centre_eV": -2.02, "lower_mark_eV": -4.9, "upper_mark_eV": -0.7}}, "shares_within_0.3_eV_of_the_valence_band_top_percent": {"S 3p": 91, "Cd 4d": 8, "the rest": 2}, "shares_within_0.3_eV_of_the_conduction_band_bottom_percent": {"S 3p": 8, "the rest": 92}, "shares_of_the_highest_filled_state_percent": {"S 3p": 91, "Cd 4d": 8, "the rest": 1}, "shares_of_the_lowest_empty_state_percent": {"the rest": 100}}, "ground_state": {"method": "r²SCAN+rVV10", "program": "our DFT code", "energy_above_hull_meV_per_atom": 0, "magnetic_order": "none"}, "notes_on_the_results": {"notes": ["The rest of the states lies in shells that aren't named, such as most elements' outer s, or in no orbital, as between the atoms. At the conduction-band bottom it is so large that the named shells are a poor description. Most metals' empty p shells aren't projected on, so their neighbours' counts and shares take in part of that weight."]}, "run_times": {"this_property": ["Our DFT code, r²SCAN+rVV10 single point with density of states (12 atoms, 7×7×7 k-mesh, 16×16×16 k-mesh for the density of states): 88 s on 16 vCPUs (AMD EPYC)."]}}